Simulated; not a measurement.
{"series": "added X (0.9 per nm², or 1/16 for each (1×1) cell of the unreconstructed face), on bare Rh(100)", "what_changes": "the halogen X", "about": "These values are gathered from the members' own records, and the series may have further members that aren't given here. A pair of members is compared in the methods that have both. The methods disagree on it if two put it in opposite orders, each by more than any stated margin, and it's otherwise too close to tell if one is within that margin. Signs are counted likewise. A percentage is null where the mean size is within the margin. Agreement between methods doesn't show that they're right.", "quantities": [{"quantity": "the mean energy of 1/2 X₂(g) → X(surface), in eV", "methods_and_checks": ["r²SCAN+rVV10, on the lowest structures that a search on learned potentials and DFT's relaxations found. A mean or a change counts from the starting surface. RPBE and rev-vdW-DF2 are single points on the r²SCAN+rVV10 structures and lattice, and of those only rev-vdW-DF2 has dispersion. The cell keeps the untreated lattice, so a modified layer can be strained. Energies have no zero-point, thermal or spin–orbit terms, and none is a barrier. Against measurements, r²SCAN+rVV10 overbound atoms on metals by a mean 12% of their bonds (28% for halogens), where RPBE erred by 5%, and its shifts of levels were off by 38%. Both missed our marks."], "members": [{"member": "F", "note": "The added atoms lie on the surface, and break none of its back bonds. Its own record lists a doubt.", "r²SCAN+rVV10": -3.13, "RPBE": -2.5, "rev-vdW-DF2": -2.83}, {"member": "Cl", "note": "The added atoms lie on the surface, and break none of its back bonds. Its own record lists a doubt.", "r²SCAN+rVV10": -2.75, "RPBE": -1.84, "rev-vdW-DF2": -2.4}, {"member": "Br", "note": "The added atoms lie on the surface, and break none of its back bonds. Its own record lists a doubt.", "r²SCAN+rVV10": -2.81, "RPBE": -1.87, "rev-vdW-DF2": -2.46}, {"member": "I", "note": "The added atoms lie on the surface, and break none of its back bonds. Its own record lists a doubt.", "r²SCAN+rVV10": -3.06, "RPBE": -2.02, "rev-vdW-DF2": -2.71}], "agreement": {"margin": 0.03, "all methods": {"on_each_member's_sign": {"agree": 4, "disagree": 0}, "on_each_pair's_order": {"agree": 5, "disagree": 0, "too_close_to_tell": 1}}, "RPBE against r²SCAN+rVV10": {"on_each_member's_sign": {"agree": 4, "disagree": 0}, "on_each_pair's_order": {"agree": 5, "disagree": 0, "too_close_to_tell": 1}, "mean_difference": 0.88, "mean_absolute_difference_as_percent_of_the_mean_size": 30.0, "mean_absolute_difference_in_changes_between_members_as_percent_of_their_mean_size": 90.6}, "rev-vdW-DF2 against r²SCAN+rVV10": {"on_each_member's_sign": {"agree": 4, "disagree": 0}, "on_each_pair's_order": {"agree": 6, "disagree": 0}, "mean_difference": 0.338, "mean_absolute_difference_as_percent_of_the_mean_size": 11.5, "mean_absolute_difference_in_changes_between_members_as_percent_of_their_mean_size": 10.8}}}, {"quantity": "the change of the work function, in eV", "methods_and_checks": ["r²SCAN+rVV10, on the lowest structures that a search on learned potentials and DFT's relaxations found. A mean or a change counts from the starting surface. RPBE and rev-vdW-DF2 are single points on the r²SCAN+rVV10 structures and lattice, and of those only rev-vdW-DF2 has dispersion. The cell keeps the untreated lattice, so a modified layer can be strained. Energies have no zero-point, thermal or spin–orbit terms, and none is a barrier. Against measurements, r²SCAN+rVV10 overbound atoms on metals by a mean 12% of their bonds (28% for halogens), where RPBE erred by 5%, and its shifts of levels were off by 38%. Both missed our marks."], "members": [{"member": "F", "note": "Its own record lists a doubt.", "r²SCAN+rVV10": 0.18, "RPBE": 0.17, "rev-vdW-DF2": 0.17}, {"member": "Cl", "note": "Its own record lists a doubt.", "r²SCAN+rVV10": -0.04, "RPBE": -0.04, "rev-vdW-DF2": -0.07}, {"member": "Br", "note": "Its own record lists a doubt.", "r²SCAN+rVV10": -0.13, "RPBE": -0.13, "rev-vdW-DF2": -0.16}, {"member": "I", "note": "Its own record lists a doubt.", "r²SCAN+rVV10": -0.27, "RPBE": -0.27, "rev-vdW-DF2": -0.31}], "agreement": {"margin": 0.03, "all methods": {"on_each_member's_sign": {"agree": 4, "disagree": 0}, "on_each_pair's_order": {"agree": 6, "disagree": 0}}, "RPBE against r²SCAN+rVV10": {"on_each_member's_sign": {"agree": 4, "disagree": 0}, "on_each_pair's_order": {"agree": 6, "disagree": 0}, "mean_difference": -0.0025, "mean_absolute_difference_as_percent_of_the_mean_size": 1.6, "mean_absolute_difference_in_changes_between_members_as_percent_of_their_mean_size": 2.1}, "rev-vdW-DF2 against r²SCAN+rVV10": {"on_each_member's_sign": {"agree": 4, "disagree": 0}, "on_each_pair's_order": {"agree": 6, "disagree": 0}, "mean_difference": -0.0275, "mean_absolute_difference_as_percent_of_the_mean_size": 17.7, "mean_absolute_difference_in_changes_between_members_as_percent_of_their_mean_size": 6.2}}}, {"quantity": "the energy to take off Rh(g), in eV", "methods_and_checks": ["r²SCAN+rVV10. Each value is one local removal from the lowest structure that a search found, with ligands from within 5 Å. What stays behind was only relaxed, so a value is an upper bound, and can jump by several eV between members with the atom that was within reach and how well its hole heals. All the methods share those structures, so their agreement doesn't make such a jump a trend in etching. None has been checked against a measurement. RPBE and rev-vdW-DF2 are single points on the r²SCAN+rVV10 structures and lattice, and of those only rev-vdW-DF2 has dispersion. The cell keeps the untreated lattice, so a modified layer can be strained. Energies have no zero-point, thermal or spin–orbit terms, and none is a barrier."], "members": [{"member": "F", "note": "Bonds cut: 8 Rh–Rh and 1 Rh–F. Its own record lists a doubt.", "r²SCAN+rVV10": 6.32, "RPBE": 5.38, "rev-vdW-DF2": 6.67}, {"member": "Cl", "note": "Bonds cut: 8 Rh–Rh and 1 Rh–Cl. Its own record lists a doubt.", "r²SCAN+rVV10": 6.3, "RPBE": 5.27, "rev-vdW-DF2": 6.6}, {"member": "Br", "note": "Bonds cut: 8 Rh–Rh and 1 Rh–Br. Its own record lists a doubt.", "r²SCAN+rVV10": 6.38, "RPBE": 5.35, "rev-vdW-DF2": 6.68}, {"member": "I", "note": "Bonds cut: 8 Rh–Rh and 1 Rh–I. Its own record lists a doubt.", "r²SCAN+rVV10": 6.52, "RPBE": 5.48, "rev-vdW-DF2": 6.81}], "agreement": {"margin": 0.03, "all methods": {"on_each_member's_sign": {"agree": 4, "disagree": 0}, "on_each_pair's_order": {"agree": 4, "disagree": 0, "too_close_to_tell": 2}}, "RPBE against r²SCAN+rVV10": {"on_each_member's_sign": {"agree": 4, "disagree": 0}, "on_each_pair's_order": {"agree": 4, "disagree": 0, "too_close_to_tell": 2}, "mean_difference": -1.01, "mean_absolute_difference_as_percent_of_the_mean_size": 15.8, "mean_absolute_difference_in_changes_between_members_as_percent_of_their_mean_size": 41.7}, "rev-vdW-DF2 against r²SCAN+rVV10": {"on_each_member's_sign": {"agree": 4, "disagree": 0}, "on_each_pair's_order": {"agree": 4, "disagree": 0, "too_close_to_tell": 2}, "mean_difference": 0.31, "mean_absolute_difference_as_percent_of_the_mean_size": 4.9, "mean_absolute_difference_in_changes_between_members_as_percent_of_their_mean_size": 25.0}}}]}